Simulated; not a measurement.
{"formula": "ScPd2ZnGa2", "space_group": "P-3m1", "property": "orbital make-up of the electronic states", "method": {"name": "r²SCAN, with Löwdin's projections of the states", "program": "our DFT code", "known_error": "In our tests on 61 crystals, our DFT code and VASP agreed within 0.05 eV on a centre and 1 point on a share nine times in ten, but another choice of orbitals often changes a share by 10 to 60% of itself, and typically moves a centre by 0.1 eV, or by 0.3 for an early metal's d and 0.7 for a metal's p."}, "notes": ["Our DFT code projects the states on free atoms' orbitals, made orthogonal by Löwdin's method, and our own script averages over energy, so counts and shares are approximate.", "A shell's centre is the mean energy of the middle 80% of its filled states, over all its element's atoms, and its marks are the means around their 10% and 90% points. Its count includes its share of the bonds, so a formally empty shell has one too.", "In our tests against measurement (in arXiv:1505.05245 and arXiv:2007.11150), r²SCAN put the d states of Zn and Cd 1.6 to 3.2 eV too high.", "Energies are from the Fermi level, and states are counted down to −12 eV, or −17 for Sc 3d, Zn 3d, Ga 4s and Ga 4p. A shell may have gaps between its marks, so its centre is a mean and needn't be a level. Weight in a distant band can pull a mark far out, and the centre too.", "Densities of states are of both spins, and are converged to about 5%, except beside narrow peaks and in dips. Those at the Fermi level are averaged over about 0.1 eV, so beside a steep edge they take in its tail.", "The rest of the states lies in shells that aren't named, such as most elements' outer s, or in no orbital, as between the atoms. Most metals' empty p shells aren't projected on, so their neighbours' counts and shares take in part of that weight.", "The d shell of Sc is wide enough to take in part of the neighbours' states, so its weight in the filled states and at the Fermi level can be too high."], "values": {"filled_shells": {"Sc 3d": {"electrons_per_atom": 1.9, "centre_eV": -2.16, "lower_mark_eV": -6.1, "upper_mark_eV": -0.2}, "Pd 4d": {"electrons_per_atom": 9.3, "centre_eV": -3.66, "lower_mark_eV": -5.3, "upper_mark_eV": -2.2}, "Zn 3d": {"electrons_per_atom": 10.0, "centre_eV": -7.7, "lower_mark_eV": -8.0, "upper_mark_eV": -7.1}, "Ga 4s": {"electrons_per_atom": 1.3, "centre_eV": -6.81, "lower_mark_eV": -9.0, "upper_mark_eV": -1.5}, "Ga 4p": {"electrons_per_atom": 2.5, "centre_eV": -3.26, "lower_mark_eV": -6.8, "upper_mark_eV": -0.6}}, "states_at_the_fermi_level_per_eV_per_atom": 0.45, "mean_states_per_eV_per_atom_in_ranges_from_the_fermi_level": {"−1.5 to 0 eV": 0.4, "−0.3 to 0 eV": 0.46, "0 to 0.3 eV": 0.48, "0 to 1.5 eV": 0.48}, "shares_at_the_fermi_level_percent": {"Sc 3d": 35, "Ga 4p": 32, "Pd 4d": 18, "Ga 4s": 4, "the rest": 10}, "states_at_the_fermi_level_per_eV_per_atom_of_its_element": {"Sc 3d": 0.94, "Pd 4d": 0.25, "Zn 3d": 0.013, "Ga 4s": 0.059, "Ga 4p": 0.44}}, "structure": {"cell": {"a": 4.329, "c": 5.924}, "sites": [["Sc", "1a", 0, 0, 0], ["Pd", "2d", "1/3", "2/3", 0.2934], ["Zn", "1b", 0, 0, 0.5], ["Ga", "2d", "1/3", "2/3", 0.7464]], "relaxed_in": "r²SCAN", "starting_structure": "a calculated one from the Alexandria database"}, "ground_state": {"method": "r²SCAN", "program": "our DFT code", "energy_above_hull_meV_per_atom": 87, "magnetic_order": "none"}, "notes_on_the_results": {"notes": ["Within 1.5 eV of the Fermi level the density of states, per eV and atom and averaged over about 0.1 eV, is highest (0.53) at +1.15 eV. Within 1.5 eV of the Fermi level it is lowest (0.30) at −0.80 eV."]}, "run_times": {"this_property": ["Our DFT code, r²SCAN single point with density of states (6 atoms, 600 k-points, 3,564-point k-mesh for the density of states): 13 s on 16 vCPUs (AMD EPYC)."]}}